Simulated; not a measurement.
{"series": "elimination from an adsorbed fragment, as the face changes (reaction: SiH₂Cl* + H* → SiH₂* + HCl(g); crystal: 4H-SiC; cover of the other sites: H; site: an atom of a step's edge and a top atom bonded to it)", "what_changes": "the face", "about": "These values are gathered from the members' own records, and the series may have further members that aren't given here. A pair of members is compared in the methods that have both. The methods disagree on it if two put it in opposite orders, each by more than any stated margin, and it's otherwise too close to tell if one is within that margin. Signs are counted likewise. A percentage is null where the mean size is within the margin. Agreement between methods doesn't show that they're right.", "quantities": [{"quantity": "the barrier from the lowest earlier minimum on the surface to the saddle, in eV", "methods_and_checks": ["Plane-wave PAW DFT on slabs in the DFT code, with no zero-point terms. A learned potential proposed the structures, r²SCAN+rVV10 converged them, and any other method is a single point on those. This sort of step hasn't been checked against measurements. Where 17 of our saddles' energies from the gas were set against experiments, mostly for small molecules on silicon and metals, r²SCAN+rVV10 was off by 0.38 eV on average (70% of their mean size), and too low in 16. On the same structures the error was 0.30 eV (55%) in rev-vdW-DF2, 0.28 eV (51%) in RPBE. RPBE has no dispersion term, so can put a state that dispersion binds, as it does a large adsorbed molecule, far too high. The methods' agreement is therefore also counted without it. A value “on a cluster” is a hybrid's on the slab, corrected to the named method on a cluster that is cut from it, and so isn't independent of that hybrid's."], "members": [{"member": "(000-1) with bilayer steps, at an atom of a step's edge and a top atom bonded to it (Si–SiH₂Cl and C–H)", "r²SCAN+rVV10": 2.85, "CCSD(T) on a cluster": 3.09, "HSE06-D3(BJ)": 2.88, "rev-vdW-DF2": 2.75, "RPBE": 2.77, "ωB97M-V": 3.01}, {"member": "(0001) with bilayer steps, at an atom of a step's edge and a top atom bonded to it (C–SiH₂Cl and Si–H)", "r²SCAN+rVV10": 2.84, "CCSD(T) on a cluster": 3.22, "HSE06-D3(BJ)": 2.88, "rev-vdW-DF2": 2.68, "RPBE": 2.46, "ωB97M-V": 3.21}], "agreement": {"margin": 0.03, "all methods but CCSD(T) on a cluster and RPBE": {"on_each_member's_sign": {"agree": 2, "disagree": 0}, "on_each_pair's_order": {"agree": 0, "disagree": 1}}, "all methods": {"on_each_member's_sign": {"agree": 2, "disagree": 0}, "on_each_pair's_order": {"agree": 0, "disagree": 1}}, "HSE06-D3(BJ) against r²SCAN+rVV10": {"on_each_member's_sign": {"agree": 2, "disagree": 0}, "on_each_pair's_order": {"agree": 0, "disagree": 0, "too_close_to_tell": 1}, "mean_difference": 0.035, "mean_absolute_difference_as_percent_of_the_mean_size": 1.2, "mean_absolute_difference_in_changes_between_members_as_percent_of_their_mean_size": null}, "rev-vdW-DF2 against r²SCAN+rVV10": {"on_each_member's_sign": {"agree": 2, "disagree": 0}, "on_each_pair's_order": {"agree": 0, "disagree": 0, "too_close_to_tell": 1}, "mean_difference": -0.13, "mean_absolute_difference_as_percent_of_the_mean_size": 4.6, "mean_absolute_difference_in_changes_between_members_as_percent_of_their_mean_size": null}, "ωB97M-V against r²SCAN+rVV10": {"on_each_member's_sign": {"agree": 2, "disagree": 0}, "on_each_pair's_order": {"agree": 0, "disagree": 0, "too_close_to_tell": 1}, "mean_difference": 0.265, "mean_absolute_difference_as_percent_of_the_mean_size": 9.3, "mean_absolute_difference_in_changes_between_members_as_percent_of_their_mean_size": null}, "CCSD(T) on a cluster against r²SCAN+rVV10": {"on_each_member's_sign": {"agree": 2, "disagree": 0}, "on_each_pair's_order": {"agree": 0, "disagree": 0, "too_close_to_tell": 1}, "mean_difference": 0.31, "mean_absolute_difference_as_percent_of_the_mean_size": 10.9, "mean_absolute_difference_in_changes_between_members_as_percent_of_their_mean_size": null}, "RPBE against r²SCAN+rVV10": {"on_each_member's_sign": {"agree": 2, "disagree": 0}, "on_each_pair's_order": {"agree": 0, "disagree": 0, "too_close_to_tell": 1}, "mean_difference": -0.23, "mean_absolute_difference_as_percent_of_the_mean_size": 8.1, "mean_absolute_difference_in_changes_between_members_as_percent_of_their_mean_size": null}}}, {"quantity": "the largest rise on the whole way from the reactants to the products, any desorption included, in eV", "methods_and_checks": ["Plane-wave PAW DFT on slabs in the DFT code, with no zero-point terms. A learned potential proposed the structures, r²SCAN+rVV10 converged them, and any other method is a single point on those. This sort of step hasn't been checked against measurements. Where 17 of our saddles' energies from the gas were set against experiments, mostly for small molecules on silicon and metals, r²SCAN+rVV10 was off by 0.38 eV on average (70% of their mean size), and too low in 16. On the same structures the error was 0.30 eV (55%) in rev-vdW-DF2, 0.28 eV (51%) in RPBE. RPBE has no dispersion term, so can put a state that dispersion binds, as it does a large adsorbed molecule, far too high. The methods' agreement is therefore also counted without it. A value “on a cluster” is a hybrid's on the slab, corrected to the named method on a cluster that is cut from it, and so isn't independent of that hybrid's."], "members": [{"member": "(000-1) with bilayer steps, at an atom of a step's edge and a top atom bonded to it (Si–SiH₂Cl and C–H)", "r²SCAN+rVV10": 3.01, "CCSD(T) on a cluster": 3.09, "HSE06-D3(BJ)": 3.08, "rev-vdW-DF2": 2.9, "RPBE": 2.77, "ωB97M-V": 3.08}, {"member": "(0001) with bilayer steps, at an atom of a step's edge and a top atom bonded to it (C–SiH₂Cl and Si–H)", "r²SCAN+rVV10": 2.84, "CCSD(T) on a cluster": 3.22, "HSE06-D3(BJ)": 2.88, "rev-vdW-DF2": 2.68, "RPBE": 2.46, "ωB97M-V": 3.21}], "agreement": {"margin": 0.03, "all methods but CCSD(T) on a cluster and RPBE": {"on_each_member's_sign": {"agree": 2, "disagree": 0}, "on_each_pair's_order": {"agree": 0, "disagree": 1}}, "all methods": {"on_each_member's_sign": {"agree": 2, "disagree": 0}, "on_each_pair's_order": {"agree": 0, "disagree": 1}}, "HSE06-D3(BJ) against r²SCAN+rVV10": {"on_each_member's_sign": {"agree": 2, "disagree": 0}, "on_each_pair's_order": {"agree": 1, "disagree": 0}, "mean_difference": 0.055, "mean_absolute_difference_as_percent_of_the_mean_size": 1.9, "mean_absolute_difference_in_changes_between_members_as_percent_of_their_mean_size": 17.6}, "rev-vdW-DF2 against r²SCAN+rVV10": {"on_each_member's_sign": {"agree": 2, "disagree": 0}, "on_each_pair's_order": {"agree": 1, "disagree": 0}, "mean_difference": -0.135, "mean_absolute_difference_as_percent_of_the_mean_size": 4.6, "mean_absolute_difference_in_changes_between_members_as_percent_of_their_mean_size": 29.4}, "ωB97M-V against r²SCAN+rVV10": {"on_each_member's_sign": {"agree": 2, "disagree": 0}, "on_each_pair's_order": {"agree": 0, "disagree": 1}, "mean_difference": 0.22, "mean_absolute_difference_as_percent_of_the_mean_size": 7.5, "mean_absolute_difference_in_changes_between_members_as_percent_of_their_mean_size": 176.5}, "CCSD(T) on a cluster against r²SCAN+rVV10": {"on_each_member's_sign": {"agree": 2, "disagree": 0}, "on_each_pair's_order": {"agree": 0, "disagree": 1}, "mean_difference": 0.23, "mean_absolute_difference_as_percent_of_the_mean_size": 7.9, "mean_absolute_difference_in_changes_between_members_as_percent_of_their_mean_size": 176.5}, "RPBE against r²SCAN+rVV10": {"on_each_member's_sign": {"agree": 2, "disagree": 0}, "on_each_pair's_order": {"agree": 1, "disagree": 0}, "mean_difference": -0.31, "mean_absolute_difference_as_percent_of_the_mean_size": 10.6, "mean_absolute_difference_in_changes_between_members_as_percent_of_their_mean_size": 82.4}}}, {"quantity": "the reaction energy, in eV", "methods_and_checks": ["Plane-wave PAW DFT on slabs in the DFT code, with no zero-point terms. A learned potential proposed the structures, r²SCAN+rVV10 converged them, and any other method is a single point on those. This sort of step hasn't been checked against measurements. Where 17 of our saddles' energies from the gas were set against experiments, mostly for small molecules on silicon and metals, r²SCAN+rVV10 was off by 0.38 eV on average (70% of their mean size), and too low in 16. On the same structures the error was 0.30 eV (55%) in rev-vdW-DF2, 0.28 eV (51%) in RPBE. RPBE has no dispersion term, so can put a state that dispersion binds, as it does a large adsorbed molecule, far too high. The methods' agreement is therefore also counted without it. A value “on a cluster” is a hybrid's on the slab, corrected to the named method on a cluster that is cut from it, and so isn't independent of that hybrid's."], "members": [{"member": "(000-1) with bilayer steps, at an atom of a step's edge and a top atom bonded to it (Si–SiH₂Cl and C–H)", "r²SCAN+rVV10": 3.01, "CCSD(T) on a cluster": 3.06, "HSE06-D3(BJ)": 3.08, "rev-vdW-DF2": 2.9, "RPBE": 2.53, "ωB97M-V": 3.08}, {"member": "(0001) with bilayer steps, at an atom of a step's edge and a top atom bonded to it (C–SiH₂Cl and Si–H)", "r²SCAN+rVV10": 2.73, "CCSD(T) on a cluster": 2.81, "HSE06-D3(BJ)": 2.77, "rev-vdW-DF2": 2.58, "RPBE": 2.08, "ωB97M-V": 2.87}], "agreement": {"margin": 0.03, "all methods but CCSD(T) on a cluster and RPBE": {"on_each_member's_sign": {"agree": 2, "disagree": 0}, "on_each_pair's_order": {"agree": 1, "disagree": 0}}, "all methods": {"on_each_member's_sign": {"agree": 2, "disagree": 0}, "on_each_pair's_order": {"agree": 1, "disagree": 0}}, "HSE06-D3(BJ) against r²SCAN+rVV10": {"on_each_member's_sign": {"agree": 2, "disagree": 0}, "on_each_pair's_order": {"agree": 1, "disagree": 0}, "mean_difference": 0.055, "mean_absolute_difference_as_percent_of_the_mean_size": 1.9, "mean_absolute_difference_in_changes_between_members_as_percent_of_their_mean_size": 10.7}, "rev-vdW-DF2 against r²SCAN+rVV10": {"on_each_member's_sign": {"agree": 2, "disagree": 0}, "on_each_pair's_order": {"agree": 1, "disagree": 0}, "mean_difference": -0.13, "mean_absolute_difference_as_percent_of_the_mean_size": 4.5, "mean_absolute_difference_in_changes_between_members_as_percent_of_their_mean_size": 14.3}, "ωB97M-V against r²SCAN+rVV10": {"on_each_member's_sign": {"agree": 2, "disagree": 0}, "on_each_pair's_order": {"agree": 1, "disagree": 0}, "mean_difference": 0.105, "mean_absolute_difference_as_percent_of_the_mean_size": 3.7, "mean_absolute_difference_in_changes_between_members_as_percent_of_their_mean_size": 25.0}, "CCSD(T) on a cluster against r²SCAN+rVV10": {"on_each_member's_sign": {"agree": 2, "disagree": 0}, "on_each_pair's_order": {"agree": 1, "disagree": 0}, "mean_difference": 0.065, "mean_absolute_difference_as_percent_of_the_mean_size": 2.3, "mean_absolute_difference_in_changes_between_members_as_percent_of_their_mean_size": 10.7}, "RPBE against r²SCAN+rVV10": {"on_each_member's_sign": {"agree": 2, "disagree": 0}, "on_each_pair's_order": {"agree": 1, "disagree": 0}, "mean_difference": -0.565, "mean_absolute_difference_as_percent_of_the_mean_size": 19.7, "mean_absolute_difference_in_changes_between_members_as_percent_of_their_mean_size": 60.7}}}]}